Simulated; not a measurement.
{"formula": "ZrTiCS", "space_group": "P-3m1", "property": "orbital make-up of the electronic states", "method": {"name": "r²SCAN, with Löwdin's projections of the states", "program": "our DFT code", "known_error": "In our tests on 61 crystals, our DFT code and VASP agreed within 0.05 eV on a centre and 1 point on a share nine times in ten, but another choice of orbitals often changes a share by 10 to 60% of itself, and typically moves a centre by 0.1 eV, or by 0.3 for an early metal's d and 0.7 for a metal's p."}, "notes": ["Our DFT code projects the states on free atoms' orbitals, made orthogonal by Löwdin's method, and our own script averages over energy, so counts and shares are approximate.", "A shell's centre is the mean energy of the middle 80% of its filled states, over all its element's atoms, and its marks are the means around their 10% and 90% points. Its count includes its share of the bonds, so a formally empty shell has one too.", "Energies are from the Fermi level, and states are counted down to −17 eV. A shell may have gaps between its marks, so its centre is a mean and needn't be a level. Weight in a distant band can pull a mark far out, and the centre too.", "Densities of states are of both spins, and are converged to about 5%, except beside narrow peaks and in dips. Those at the Fermi level are averaged over about 0.1 eV, so beside a steep edge they take in its tail.", "The rest of the states lies in shells that aren't named, such as most elements' outer s, or in no orbital, as between the atoms. Most metals' empty p shells aren't projected on, so their neighbours' counts and shares take in part of that weight."], "values": {"filled_shells": {"Zr 4d": {"electrons_per_atom": 3.0, "centre_eV": -3.79, "lower_mark_eV": null, "upper_mark_eV": -0.8}, "Ti 3d": {"electrons_per_atom": 2.8, "centre_eV": -2.97, "lower_mark_eV": -7.8, "upper_mark_eV": -0.5}, "C 2p": {"electrons_per_atom": 3.4, "centre_eV": -3.53, "lower_mark_eV": -5.0, "upper_mark_eV": -2.7}, "S 3p": {"electrons_per_atom": 4.6, "centre_eV": -5.08, "lower_mark_eV": -6.7, "upper_mark_eV": -3.0}}, "states_at_the_fermi_level_per_eV_per_atom": 0.19, "mean_states_per_eV_per_atom_in_ranges_from_the_fermi_level": {"−1.5 to 0 eV": 0.29, "−0.3 to 0 eV": 0.19, "0 to 0.3 eV": 0.29, "0 to 1.5 eV": 0.48}, "shares_at_the_fermi_level_percent": {"Ti 3d": 58, "Zr 4d": 31, "S 3p": 4, "C 2p": 3, "the rest": 4}, "states_at_the_fermi_level_per_eV_per_atom_of_its_element": {"Zr 4d": 0.23, "Ti 3d": 0.44, "C 2p": 0.025, "S 3p": 0.03}}, "structure": {"cell": {"a": 3.325, "c": 11.705}, "sites": [["Zr", "2d", "1/3", "2/3", 0.1075], ["Ti", "2d", "1/3", "2/3", 0.4082], ["C", "1a", 0, 0, 0], ["C", "1b", 0, 0, 0.5], ["S", "2d", "1/3", "2/3", 0.7348]], "relaxed_in": "r²SCAN", "starting_structure": "a calculated one from the Open Quantum Materials Database"}, "ground_state": {"method": "r²SCAN", "program": "our DFT code", "energy_above_hull_meV_per_atom": 35, "magnetic_order": "none"}, "notes_on_the_results": {"notes": ["Part of Zr 4d lies far down, among the s bands, which pull its lower mark down to −9.7 eV, so that isn't given as a value.", "Within 1.5 eV of the Fermi level the density of states, per eV and atom and averaged over about 0.1 eV, is highest (0.97) at the upper end of that range. Within 1.5 eV of the Fermi level it is lowest (0.17) at the lower end of that range."]}, "run_times": {"this_property": ["Our DFT code, r²SCAN single point with density of states (8 atoms, 432 k-points, 3,174-point k-mesh for the density of states): 14 s on 16 vCPUs (AMD EPYC)."]}}